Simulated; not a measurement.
{"formula": "Cu2InGaTe2Se2", "space_group": "C2", "property": "point defect", "of": {"defect": "Se on Te's site"}, "method": {"name": "HSE06 supercell at one k-point, with the atoms held where r²SCAN+rVV10 left them after a search in PBEsol, and corrected for its size", "program": "VASP 6.6.1, with our DFT code for the band gap and the permittivities, and pydefect 0.10.1 for the correction", "known_error": "This sort of defect wasn't checked systematically, but donors' levels deeper than 0.1 eV were 0.3 eV from measured ones on average, and anion vacancies' 0.5 eV."}, "notes": ["An electron that might trap itself beside it wasn't sought. Only the nearest neighbours are listed, so longer bonds may be left out.", "The remaining notes are on the crystal's structure and ground state.", "r²SCAN+rVV10 puts Cu's and Ag's filled d levels too high, so such a compound's gap is typically 0.6 to 1.1 eV too narrow, and can close.", "With spin–orbit coupling a gap in r²SCAN+rVV10 is usually too narrow, so it needn't be nearer the real one than the gap without."], "caution": "Some of these results are doubtful; see the notes after them.", "structure": {"cell": {"a": 8.336, "b": 11.744, "c": 5.893, "beta": 134.89}, "sites": [["Cu", "2a", 0, 0, 0], ["Cu", "2b", 0, 0.2748, 0.5], ["In", "2a", 0, 0.5055, 0], ["Ga", "2b", 0, 0.769, 0.5], ["Te", "4c", 0.2236, 0.1433, 0.9858], ["Se", "4c", 0.2354, 0.8826, 0.4725]], "relaxed_in": "r²SCAN+rVV10", "starting_structure": "a calculated one from the Materials Project"}, "values": {"host_band_gap_eV": 0.97, "stable_charges": [0], "transition_levels": []}, "ground_state": {"method": "r²SCAN+rVV10", "program": "our DFT code", "energy_above_hull_meV_per_atom": 34, "magnetic_order": "none"}, "notes_on_the_results": {"notes": ["Charges from +2 to −2 were calculated, in a supercell of 48 atoms whose images lie 11.0 Å apart. There, at one mean-value k-point, away from Γ, VASP relaxed 15 defect structures with PBEsol, and then, with r²SCAN+rVV10, the best at each charge that the defect held. A relaxation stops, often at its first step in the second functional, once it is predicted to gain under 4 meV more in the first or 8 meV in the second, and that gain is counted. One that runs out of steps may have up to 50 meV left. The size correction (after Kumagai and Oba) uses a static permittivity of 12.0 to 12.6 by axis, from our DFT code's perturbation theory with r²SCAN. That functional gives this crystal a direct gap of only 0.38 eV, so the permittivity is a rough one, from a coarse k-mesh that avoids the points of high symmetry.", "VASP then ran HSE06 on one of the defect's structures and on the perfect cell, with the atoms held. Those are the states that were stable in r²SCAN or might become so, and the hybrid hasn't tested any other charge. The valence-band top is the perfect cell's highest level, moved by r²SCAN's step from its k-point to the true top, and the gap of 1.0 eV is HSE06's by our DFT code. These values leave out spin–orbit coupling, which narrows the ground state's gap by 0.11 eV.", "The defect is neutral at every Fermi level, with no level found in the gap. No positive state was found to be stable in the gap. No negative state was found to be stable in the gap.", "Counting from the valence-band top, the study from r²SCAN+rVV10's energies, in the same gap, has no level in the gap.", "At a charge of 0, it has 2 Cu at 2.43 Å, 1 Ga at 2.45 Å and 1 In at 2.63 Å, where Te had 2 Cu at 2.55 Å, 1 Ga at 2.61 Å and 1 In at 2.77 Å."]}, "run_times": {"this_property": ["Our DFT code, r²SCAN single point, 2 runs (8 atoms): 21 s (48 k-points) and 23 s (200 k-points) on 4 vCPUs.", "Our DFT code, r²SCAN single point with band energies (8 atoms, 128 k-points, bands at 180 k-points): 18 s on 16 vCPUs (AMD EPYC).", "Our DFT code, r²SCAN single point with band energies, 2 runs (8 atoms): 15 s (128 k-points, bands at 5 k-points) and 19 s (112 k-points, bands at 4 k-points) on 4 vCPUs.", "Our DFT code, HSE06 single point with band energies (8 atoms, 75 k-points, bands at 2 k-points): 2.3 min on 16 vCPUs (AMD EPYC).", "Our DFT code, HSE06 single point (8 atoms, 75 k-points): 77 s on 16 vCPUs (AMD EPYC).", "Our DFT code, r²SCAN DFPT permittivity and Born charges with their ground state (8 atoms, 45 k-points): 8.3 min on 4 vCPUs (Intel Xeon 6975P-C).", "Our DFT code, r²SCAN DFPT Γ-point phonons with their ground state (8 atoms, 45 k-points): 45 min on 4 vCPUs (Intel Xeon 6975P-C).", "pydefect, finite-size charge corrections, 13 runs: 2 to 3 s each on 4 vCPUs, summing to 32 s.", "Its runs, timed or not, include those on the perfect crystal, and the semilocal search for the defect's structures."]}}